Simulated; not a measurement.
{"formula": "Zr2Au6Al", "space_group": "C2/m", "property": "electric field gradients and quadrupole couplings", "method": {"name": "r²SCAN", "program": "dft", "known_error": "These runs use's own PAW data, which differ from the ground state's."}, "notes": ["The gradients are for atoms at rest. Vzz is the tensor's principal value of largest size. A coupling is the size of eQVzz/h, for the isotope's tabulated quadrupole moment Q (Stone, IAEA, INDC(NDS)-0833, 2021). A site's number counts its element's sites in the structure's order.", "Spin–orbit coupling is left out, which can move the gradients at and beside Au. In our tests it moved some heavy elements' by next to nothing, and Bi's in Bi₂Se₃ by over half."], "caution": "Some of these results are doubtful; see the notes after them.", "structure": {"cell": {"a": 4.996, "b": 15.192, "c": 4.944, "beta": 119.42}, "sites": [["Zr", "4g", 0, 0.1629, 0], ["Au", "4i", 0.3313, 0, 0.1706], ["Au", "8j", 0.1695, 0.3363, 0.3343], ["Al", "2c", 0, 0, 0.5]], "relaxed_in": "r²SCAN", "starting_structure": "a calculated one from the Alexandria database"}, "values": {"sites": {"Zr": {"Vzz_1e21_V_per_m2": -3.74, "asymmetry": 0.87, "isotope": "91Zr", "quadrupole_coupling_size_MHz": 15.9, "highest_NQR_line_MHz": 4.3}, "Au1": {"Vzz_1e21_V_per_m2": -8.98, "asymmetry": 0.97, "Vzz_axis": "along its bonds to Al and Au", "isotope": "197Au", "quadrupole_coupling_size_MHz": 119, "highest_NQR_line_MHz": 68.1}, "Au2": {"Vzz_1e21_V_per_m2": -11.9, "asymmetry": 0.83, "Vzz_axis": "at 87° to its shortest bond (to Zr)", "isotope": "197Au", "quadrupole_coupling_size_MHz": 158, "highest_NQR_line_MHz": 87.5}, "Al": {"Vzz_1e21_V_per_m2": -0.77, "asymmetry": 0.35, "isotope": "27Al", "quadrupole_coupling_size_MHz": 2.72, "highest_NQR_line_MHz": 0.798}}}, "ground_state": {"method": "r²SCAN", "program": "dft", "energy_above_hull_meV_per_atom": 35, "magnetic_order": "none"}, "notes_on_the_results": {"notes": ["By Löwdin's projections in the DFT code, Au1's d orbitals hold 9.63 electrons, and dxy + dx²−y² − (dxz + dyz)/2 − dz² is +0.03, with z along the axis of Vzz; Au2's d orbitals hold 9.58 electrons, and dxy + dx²−y² − (dxz + dyz)/2 − dz² is +0.04, with z along the axis of Vzz. These counts move charge from anions to cations, so they compare only between sites with like neighbours, and to about 0.03 electron. A positive imbalance makes Vzz more positive, but uneven p orbitals, which aren't counted, often outweigh it.", "The gradient at Au1 and Au2 is less sure than the known error says. Those of linear gold(I) were 11 to 38% too small, and those of square-planar gold(III) up to 1.9 mm/s off, most of all where the measured one is near zero.", "At Zr and Al, a coarser mesh of k-points may change the gradient by up to a quarter, or by 0.04 × 10²¹ V/m² where it is small.", "Where the asymmetry is near 1, Vzz's sign and axis say little."]}, "run_times": {"this_property": ["r²SCAN single point with electric field gradients (9 atoms, 3,072 k-points): 36 s on 16 vCPUs (Intel Xeon).", "r²SCAN single point with electric field gradients on a coarser k-mesh as a check (9 atoms, 1,404 k-points): 1.8 min on 4 vCPUs (Intel Xeon).", "r²SCAN single point (9 atoms, 600 k-points): 18 s on 16 vCPUs (AMD EPYC).", "Together these used 21 vCPU-minutes."]}}